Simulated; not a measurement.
{"material": "amorphous Si₅₈H₄₂ at 1.797 g/cm³", "family": "covalent amorphous films", "design": {"base": "Si", "second": "H", "second_percent": 42, "third": null, "third_percent": 0, "fourth": null, "fourth_percent": 0, "packing": 86}, "nominal_atomic_percent": {"H": 42.0, "Si": 58.0}, "method": "One cell of this glass, which learned potentials quenched from the melt and DFT then relaxed. One cell's values scatter about the glass's. Springs hindered gas molecules from forming while it was hot, and where there is Si they also hinder any O from bonding to C or H. The density is an input. So fast a quench leaves far more dangling bonds than a real film has, and the composition may really crystallise or unmix. VASP then calculated the cells in r²SCAN+rVV10 at one k-point, without spin. A cell counts as relaxed if no force is over 0.15 eV/Å. A learned potential proposes how the ions follow a strain or a field, and directions in which it slides are pinned. That can leave one cell's modulus a fifth too high. The moduli are Voigt's averages, an upper bound. Neighbours are counted within 0.4 Å of the sum of their covalent radii but not across four-membered rings, and their means are over the atoms other than hydrogen. The mean bond length averages each kind of bond's median, and leaves out bonds to hydrogen. The formation energy is from the elements' crystals and molecules, whose runs had their own cutoff and k-meshes, with no correction. The electrons' responses are plain r²SCAN's. The spectrum is of independent electrons on a finer mesh, with the empty bands raised by HSE06's shift. The index is at 633 nm, from ε∞ in a finite field, with that spectrum's dispersion. A defect's absorption can pull a cell's index below √ε∞.", "check_against_measurements": {"summary": "Against measurements on deposited films, at their measured densities, this method's mean error, and its root-mean-square error in a change, were: Young's modulus 15% high and 31% (9 cases, and 4 with no value); index 31% high and 76% (10 cases, and 7 with no value); dielectric constant κ 4% low and 23% (13 cases, and 1 with no value). Over amorphous materials of all sorts, they were 1% high and 2% for 50 bond lengths, and 1% high and 13% for 53 coordination numbers. The index did no better than predicting no change. No formation energy or thermal conductivity was compared.", "properties": {"Young's modulus": {"bar": "missed, with an error in a change of 31%, against a bar of 22% and 143% for predicting no change", "least_change_taken_as_resolved": "37%"}, "dielectric constant κ": {"bar": "missed, with an error in a change of 23%, against a bar of 15% and 40% for predicting no change", "least_change_taken_as_resolved": "27%"}, "mean bond length": {"bar": "missed, with an error in a change of 2.7% among films, against a bar of 2% and 22% for predicting no change", "least_change_taken_as_resolved": "4%"}, "mean coordination number": {"bar": "missed, with an error in a change of 13% (15% among films), against a bar of 10% and 69% for predicting no change", "least_change_taken_as_resolved": "17%"}}, "failed": {"refractive index": "an error in a change of 76%, against a bar of 3.5% and 18% for predicting no change"}}, "atoms_in_the_cell": {"H": 60, "Si": 83}, "density_g_per_cm3": 1.797, "youngs_modulus_gpa": 56.014, "mean_coordination": 3.976, "mean_bond_length_angstrom": 2.348, "formation_energy_ev_per_atom": 0.178, "pressure_gpa": 0.381, "static_dielectric_constant": 10.09, "refractive_index": 3.179, "bulk_modulus_gpa": 36.278, "shear_modulus_gpa": 22.538, "electronic_dielectric_constant": 8.083, "hse06_gap_between_levels_at_gamma_ev": 1.091, "failures": [], "structure_from_the_learned_potential": {"cubic_cell_side_angstrom": 13.025, "positions_angstrom": {"H": [[11.274, 6.515, 9.39], [4.894, 4.082, 8.817], [10.555, 6.452, 4.662], [4.007, 0.917, 8.774], [7.767, 6.084, 5.941], [6.025, 2.199, 8.707], [5.833, 0.368, 10.263], [12.828, 3.549, 0.372], [9.3, 12.129, 1.895], [5.986, 5.004, 1.553], [7.694, 1.14, 11.937], [10.407, 1.883, 8.84], [1.664, 11.934, 8.754], [1.869, 3.828, 9.926], [12.673, 5.743, 5.601], [9.415, 10.061, 10.384], [7.215, 3.694, 6.908], [7.888, 8.536, 12.353], [6.374, 10.662, 12.447], [9.794, 7.802, 10.764], [11.513, 4.957, 11.774], [10.125, 8.941, 6.622], [4.48, 3.859, 5.437], [7.192, 11.866, 4.339], [8.609, 9.651, 8.207], [1.267, 7.935, 5.925], [10.147, 9.663, 12.408], [7.513, 6.522, 3.446], [2.414, 0.97, 10.16], [0.308, 2.971, 5.438], [0.919, 11.847, 12.943], [7.165, 2.694, 4.192], [5.128, 2.545, 11.209], [8.765, 7.87, 4.408], [5.881, 2.655, 1.994], [2.345, 10.742, 7.029], [5.804, 0.312, 2.843], [4.068, 7.517, 0.734], [8.838, 3.01, 1.47], [4.716, 10.716, 0.802], [0.062, 1.921, 7.765], [11.453, 3.427, 7.489], [7.632, 9.969, 5.533], [12.971, 7.12, 7.854], [8.253, 1.149, 2.767], [3.479, 11.779, 10.072], [0.595, 5.792, 9.735], [0.014, 10.623, 7.641], [11.132, 6.981, 6.902], [6.325, 4.524, 3.812], [7.171, 9.506, 10.327], [11.21, 0.902, 10.571], [4.895, 1.039, 13.018], [10.499, 6.998, 1.612], [6.816, 12.355, 1.091], [9.838, 6.306, 12.533], [9.402, 12.153, 11.471], [8.428, 4.814, 4.864], [8.552, 11.032, 0.086], [11.629, 3.992, 9.595]], "Si": [[1.766, 11.287, 4.745], [12.552, 2.687, 1.562], [8.19, 5.372, 9.469], [3.486, 0.567, 0.088], [3.044, 4.272, 5.495], [10.772, 1.837, 11.654], [2.226, 8.468, 9.424], [5.338, 9.123, 3.757], [1.937, 1.314, 11.526], [2.654, 0.741, 2.205], [1.11, 6.585, 8.591], [7.741, 4.295, 11.482], [2.761, 7.856, 6.073], [0.22, 11.873, 8.426], [10.745, 11.98, 1.582], [9.16, 9.059, 3.61], [4.456, 5.497, 9.004], [2.18, 5.214, 12.667], [6.423, 6.733, 8.781], [9.887, 7.004, 9.522], [9.162, 4.395, 1.933], [5.512, 3.789, 11.927], [7.367, 7.247, 6.75], [11.957, 3.752, 11.025], [1.929, 8.351, 2.309], [0.203, 12.875, 12.112], [11.458, 0.525, 5.324], [0.887, 9.807, 10.805], [3.172, 9.613, 7.543], [7.163, 9.252, 2.199], [6.371, 12.39, 7.358], [11.32, 4.076, 2.93], [1.604, 2.689, 2.594], [6.065, 8.934, 9.517], [0.239, 9.044, 12.918], [12.276, 11.506, 10.45], [1.635, 2.514, 4.919], [2.067, 0.369, 5.822], [0.089, 0.636, 7.011], [0.154, 5.904, 2.953], [8.602, 5.736, 0.101], [3.05, 10.75, 11.065], [7.686, 5.061, 3.613], [8.544, 2.129, 11.208], [5.461, 10.184, 7.623], [8.744, 12.416, 8.398], [9.773, 12.188, 6.291], [3.023, 4.279, 1.648], [3.48, 11.28, 0.197], [10.819, 8.351, 2.158], [9.155, 8.346, 7.745], [2.572, 5.532, 3.549], [10.42, 10.144, 5.379], [5.255, 3.748, 1.206], [10.441, 2.567, 4.652], [12.669, 10.047, 4.769], [2.853, 5.811, 7.29], [7.716, 12.8, 5.386], [3.495, 7.666, 3.868], [9.893, 11.455, 10.255], [4.477, 0.167, 3.504], [11.983, 12.031, 3.55], [4.398, 12.885, 5.812], [1.254, 3.563, 11.261], [11.224, 5.93, 5.872], [0.89, 6.862, 0.8], [4.956, 7.442, 12.559], [4.146, 5.576, 11.396], [1.65, 10.356, 1.256], [8.414, 3.712, 7.791], [4.158, 8.757, 10.796], [8.26, 1.704, 4.148], [7.205, 7.675, 0.337], [12.825, 8.203, 3.333], [6.438, 9.11, 5.798], [11.143, 9.881, 0.462], [7.182, 11.001, 0.614], [10.382, 3.896, 6.57], [8.927, 1.705, 8.908], [4.069, 11.033, 4.306], [5.477, 0.838, 8.901], [11.662, 0.811, 0.499], [1.119, 12.084, 2.692]]}}, "structure_relaxed_by_dft": {"cubic_cell_side_angstrom": 13.025, "positions_angstrom": {"H": [[11.288, 6.525, 9.329], [4.899, 4.061, 8.835], [10.575, 6.44, 4.589], [4.023, 1.092, 8.823], [7.777, 6.124, 5.911], [6.155, 2.185, 8.922], [5.746, 0.269, 10.338], [12.857, 3.552, 0.324], [9.237, 12.134, 1.814], [5.979, 5.056, 1.527], [7.704, 1.12, 11.868], [10.46, 1.917, 8.824], [1.657, 11.897, 8.736], [1.909, 3.821, 9.91], [12.676, 5.749, 5.595], [9.48, 10.039, 10.4], [7.204, 3.7, 6.89], [7.881, 8.528, 12.355], [6.309, 10.571, 12.473], [9.814, 7.78, 10.776], [11.542, 4.966, 11.789], [10.127, 8.958, 6.681], [4.476, 3.835, 5.436], [7.212, 11.904, 4.347], [8.534, 9.655, 8.25], [1.258, 7.927, 5.97], [10.092, 9.641, 12.437], [7.56, 6.564, 3.436], [2.38, 0.933, 10.128], [0.272, 2.998, 5.436], [0.964, 11.893, 12.951], [7.206, 2.7, 4.151], [5.093, 2.541, 11.213], [8.814, 7.852, 4.491], [5.928, 2.674, 1.984], [2.329, 10.716, 7.064], [5.716, 0.256, 2.776], [4.058, 7.518, 0.752], [8.867, 3.009, 1.484], [4.674, 10.691, 0.859], [0.016, 1.958, 7.779], [11.476, 3.479, 7.479], [7.649, 9.989, 5.513], [12.966, 7.064, 7.872], [8.348, 1.111, 2.766], [3.479, 11.804, 10.073], [0.617, 5.76, 9.786], [12.947, 10.653, 7.614], [11.114, 7.054, 6.838], [6.372, 4.554, 3.818], [7.21, 9.489, 10.339], [11.268, 0.905, 10.546], [4.856, 1.08, 0.078], [10.472, 7.012, 1.6], [6.816, 12.33, 1.056], [9.835, 6.331, 12.508], [9.456, 12.136, 11.539], [8.503, 4.835, 4.865], [8.541, 10.949, 0.049], [11.625, 4.034, 9.577]], "Si": [[1.712, 11.302, 4.715], [12.565, 2.701, 1.523], [8.2, 5.37, 9.447], [3.458, 0.566, 0.099], [3.034, 4.241, 5.5], [10.802, 1.844, 11.623], [2.23, 8.435, 9.425], [5.321, 9.122, 3.78], [1.936, 1.306, 11.501], [2.564, 0.695, 2.2], [1.11, 6.537, 8.616], [7.759, 4.288, 11.468], [2.758, 7.833, 6.108], [0.203, 11.886, 8.417], [10.696, 11.995, 1.556], [9.148, 9.018, 3.628], [4.459, 5.483, 9.007], [2.188, 5.193, 12.663], [6.421, 6.729, 8.773], [9.9, 7.013, 9.505], [9.175, 4.407, 1.921], [5.519, 3.784, 11.912], [7.347, 7.267, 6.735], [11.971, 3.772, 11.004], [1.949, 8.352, 2.323], [0.212, 12.878, 12.11], [11.444, 0.535, 5.338], [0.905, 9.808, 10.798], [3.19, 9.601, 7.555], [7.15, 9.239, 2.219], [6.289, 12.474, 7.338], [11.337, 4.082, 2.908], [1.596, 2.685, 2.578], [6.096, 8.945, 9.513], [0.218, 9.027, 12.89], [12.293, 11.497, 10.454], [1.589, 2.521, 4.898], [2.045, 0.375, 5.8], [0.092, 0.669, 7.028], [0.181, 5.874, 2.946], [8.61, 5.741, 0.089], [3.071, 10.762, 11.059], [7.735, 5.099, 3.624], [8.57, 2.116, 11.17], [5.475, 10.234, 7.643], [8.736, 12.386, 8.459], [9.766, 12.216, 6.34], [3.047, 4.261, 1.646], [3.47, 11.272, 0.212], [10.821, 8.351, 2.165], [9.123, 8.378, 7.75], [2.61, 5.513, 3.55], [10.426, 10.212, 5.337], [5.291, 3.764, 1.197], [10.462, 2.586, 4.641], [12.675, 10.014, 4.768], [2.841, 5.771, 7.297], [7.718, 12.83, 5.416], [3.492, 7.654, 3.9], [9.929, 11.454, 10.296], [4.41, 0.106, 3.478], [11.894, 12.039, 3.544], [4.371, 12.87, 5.821], [1.271, 3.548, 11.24], [11.22, 5.964, 5.84], [0.919, 6.86, 0.799], [4.942, 7.461, 12.568], [4.154, 5.584, 11.395], [1.619, 10.325, 1.237], [8.412, 3.691, 7.767], [4.17, 8.762, 10.775], [8.294, 1.694, 4.141], [7.197, 7.663, 0.345], [12.841, 8.177, 3.319], [6.439, 9.152, 5.811], [11.121, 9.88, 0.457], [7.171, 10.963, 0.593], [10.389, 3.927, 6.563], [8.981, 1.696, 8.883], [4.013, 11.006, 4.351], [5.483, 0.86, 8.993], [11.654, 0.822, 0.489], [1.018, 12.03, 2.655]]}}, "run_times": ["melt and quenches on learned NEPs in LAMMPS, and an anneal on PET-MAD-S 1.6, 6 runs (142 to 143 atoms): 4,147 to 7,491 s each on 4 vCPUs (AMD EPYC, Intel Xeon).", "r²SCAN+rVV10 relaxation in VASP, 5 runs (142 to 143 atoms): 282 to 576 s each on 16 vCPUs (AMD EPYC, Intel Xeon).", "r²SCAN response to a field in VASP, 3 runs (143 atoms): 646 to 776 s each on 16 vCPUs (Intel Xeon).", "r²SCAN+rVV10 force constants in VASP, 3 runs (143 atoms): 450 to 574 s each on 16 vCPUs (AMD EPYC, Intel Xeon).", "r²SCAN+rVV10 elastic constants in VASP, 5 runs (142 to 143 atoms): 632 to 1,344 s each on 16 vCPUs (AMD EPYC, Intel Xeon).", "HSE06 levels in VASP, 3 runs (143 atoms): 69 to 83 s each on 16 vCPUs (AMD EPYC, Intel Xeon).", "r²SCAN optical spectrum in VASP, 3 runs (143 atoms): 225 to 308 s each on 16 vCPUs (AMD EPYC, Intel Xeon)."]}